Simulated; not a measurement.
{"fragment": "CuCl", "formula": "CuCl", "covered_by": "Cu*, 32 in the cell, or 21.9 a nm²", "face": "θ-CuAl₂(001)", "about": "Part of a network of reactions for the thermal atomic layer deposition of CuAl2 on itself. The slab was cut from the crystal at rev-vdW-DF2's lattice (a = 6.044, c = 4.870 Å), and is 7.1 Å thick, with its lowest 55% of atoms held and Al outermost. In rev-vdW-DF2 it had the lowest surface energy of 29 endings of 9 low-index faces that aren't polar, each in its smallest cell, at chemical potentials midway between those of the film's equilibria with its two neighbouring solids. In rev-vdW-DF2's tests of this slab with Cl, CO and an adatom, a finer k-mesh than the energies' moved an energy of adsorption by up to 0.07 eV (5.8%), a wider cell (where the site was the same) by 0.02 eV (1.8%), and more held layers by 0.10 eV (8.0%), where the percentages are of those energies' mean size. The film is taken to be this form of the crystal, though it may grow in another, or be amorphous.", "method": "Plane-wave PAW DFT in our DFT code. rev-vdW-DF2 made the structures and vibrations, from starts that learned potentials proposed, and r²SCAN+rVV10, optB88-vdW and RPBE are single points on those structures. optB88-vdW is close kin to rev-vdW-DF2, so their agreement shows little. RPBE has no dispersion, so it binds large fragments too weakly, to the slab and to each other. A star marks what is adsorbed. Energies are electronic, with no zero-point energy unless they say so. PET-MAD ran with D3 dispersion. The slab is Al64Cu24, with its lowest 48 atoms held, in a cell of 1.46 nm² by 25 Å, with a dipole correction. Its k-mesh is 3×3 for structures and 3×3 for energies, which are extrapolated from a Gaussian smearing of 0.2 eV. Each energy had a search for lower electronic states. rev-vdW-DF2's also tested for a magnet, and the other methods have spin only where it found one. In a bond or a structure the slab's atoms are marked (s) and the layer's (l), and z is from the slab's highest atom under the layer alone. Atoms count as bonded within 1.22 times the sum of their covalent radii plus 0.1 Å, and hollows of different stacking aren't told apart. The layer serves as the surface. Its atoms stay near their places in the lowest arrangement found in which all touch the slab, and none of the slab's moves by over about 1.8 Å. Each energy is taken against that layer alone. Whatever the equation names is added to the whole layer. Whether such a layer would form, or last at a process's temperature, isn't tested here.", "the_layer_alone_in_rev-vdW-DF2": {"copies_by_their_bonds": {"Cu to 2 Al": 9, "Cu to 4 Al and 1 Cu": 8, "Cu to 1 Al": 6, "Cu to 3 Al": 5, "Cu to 7 Al and 1 Cu": 2, "Cu to 6 Al and 1 Cu": 1, "Cu to 6 Al and 2 Cu": 1}, "contacts_of_bonding_length_between_copies": {"Cu–Cu": 73}, "it_rebuilds_the_face": "It moves atoms of the slab by up to about 1.6 Å."}, "known_errors": ["Against 9 binding energies of H, O and small molecules on Ru, Rh and Ir, derived from measurements, the mean absolute error was 0.33 eV (29% of the mean size) in rev-vdW-DF2, 0.49 (43%) in r²SCAN+rVV10, 0.33 (29%) in optB88-vdW and 0.29 (25%) in RPBE. In rev-vdW-DF2, all of them were too strong. RPBE's error is mostly that of NH₃ and two alkanes, which it binds too weakly or not at all. In rev-vdW-DF2, 7 differences between them of over 0.2 eV (0.61 on average) were 25% off, and 100% had the right sign. So rev-vdW-DF2 missed our pass mark (0.2 eV and 25%, with differences under 50% off and 85% right in sign). Trends between faces are barely tested. No measured case had a halogen, a precursor or a large ligand, or was on Mo or a compound.", "In all 26 whole reactions that were checked against tabulated enthalpies (of metal halides, carbonyls and RuO₄), all four methods put the way from the gaseous precursor to the film too far uphill, by a mean 1.6 to 1.9 eV a molecule (47% to 57% of the mean size). Their spread doesn't show this error, and how it's shared among the steps is unknown.", "That check is of clean faces. Among spectators only two values were checked, water's binding among O on Ru and CO's barrier to burning among O on Rh (with 0.44 of a layer, against the measured 0.5), and the mean absolute error was 0.18 eV (20% of the mean size) in rev-vdW-DF2, 0.33 (37%) in r²SCAN+rVV10, 0.18 (21%) in optB88-vdW and 0.27 (30%) in RPBE. These are too few for a pass.", "A lower arrangement may exist. A fragment that is no step's reactant has seldom had such a start.", "Of 161 random states and tops on covered faces, a search twice as long from another seed found one lower by over 0.1 eV for 29 (18%), by 1.12 eV at most, and only a higher one for 25. It found one for 1 of the 2 that had none.", "In 14 random cases with no spin in the narrower cells, VASP's r²SCAN+rVV10 gave the saddles' heights over their two ends within 0.008 eV of this program's on average (1.0% of their mean size), and 0.04 eV at worst."], "search": "The learned potential PET-MAD relaxed 40 starts, and then 16 changes to the lowest. The starts brought the free molecule down onto the layer, and as that could bond its centre to the surface, 24 more were docked. Another learned potential relaxed the lowest again, with more starts. DFT relaxed 5 of the proposed structures.", "run_times": ["a search for a fragment's layers with the learned potential PET-MAD (123 atoms): 3,510 s on 16 vCPUs (AMD EPYC).", "anneals by molecular dynamics, and relaxations with a learned potential, and not DFT (120 atoms): 101 s on one shared H100.", "relaxations with a learned potential, and not DFT, 2 runs (120 to 122 atoms): 2 to 11 s each on one shared H100.", "rev-vdW-DF2 relaxation of a slab in our DFT code, 9 runs (120 to 122 atoms): 137 to 756 s each on 32 vCPUs (AMD EPYC, Intel Xeon).", "rev-vdW-DF2 single point on a slab in our DFT code, with a search for lower electronic states, 3 runs (120 atoms): 57 to 465 s each on 16 vCPUs (AMD EPYC).", "a search for a fragment's poses with the learned potential PET-MAD (122 atoms): 552 s on 16 vCPUs (Intel Xeon).", "r²SCAN+rVV10 single point on a slab in our DFT code, with a search for lower electronic states (120 atoms): 234 s on 16 vCPUs (AMD EPYC).", "optB88-vdW single point on a slab in our DFT code, with a search for lower electronic states (120 atoms): 53 s on 16 vCPUs (AMD EPYC).", "RPBE single point on a slab in our DFT code, with a search for lower electronic states (120 atoms): 189 s on 16 vCPUs (Intel Xeon)."]}